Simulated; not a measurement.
{"material": "amorphous SiO₂/largely crystalline HfO₂ with an oxide layer of 75% Ba and 25% Po", "family": "dipole layers between amorphous silica and largely crystalline hafnia", "design": {"dopant": "Ba", "codopant": "Po", "share": 25}, "added_cations_1e14_per_cm2": {"Ba": 5.44, "Po": 1.81}, "method": "Learned potentials made this structure. NEP89 quenched the two films, and PET-MAD relaxed them, and then, with every mass set to 25 u, melted the middle of the stack at 5000 K, held it at 3200 K for 4.5 ps, cooled it to 1400 K in 9 ps and then to 100 K, and relaxed it. r²SCAN at 500 eV (PAW, Γ point, dipole correction) then relaxed it for up to 12 steps, towards 0.12 eV/Å. Atoms tagged 0 stayed where the potentials put them, and those tagged 2 moved as one body. The undoped stacks' and crystalline oxides' values were calculated beforehand in the DFT code, with the same PAW files. A threshold shift is the vacuum step of a blank, which is the same stack with a layer of HfO₂, less this stack's.", "check_against_measurements": "This method missed its check: for six elements, differences between mean shifts were 0.32 V off, where 0.25 was allowed and predicting no change gives 0.44. That supports a large change's direction, and not its size. The other quantities are unchecked. No measured shift was compared for Ba. No measured shift was compared for Po.", "limits": "There is no silicon channel, gate metal or fixed charge, and the layer was put at the interface by hand. The potentials have no explicit long-range electrostatics. PET-MAD's energies favour large dipoles more than r²SCAN's do, so it probably exaggerates differences between layers. The slab's free faces can set its gap. The melt's height is fixed by an assumed volume for each oxide, which the added thickness mostly repeats.", "note": "This is one small glass. Its step scatters from glass to glass by 0.6 to 1.2 V, depending on the layer, so only the mean of many is a prediction. A state's shares are as the DFT code divides it among the atoms, and another division would give other shares.", "zero_of_the_shifts": "The blank only adds HfO₂ to HfO₂, which should shift nothing, yet its vacuum step lies 0.26 ± 0.05 V from that of the stack with no layer, for an unknown cause. So the zero of these shifts is unsure by about that much, and those from the blank were mostly more negative than the measured ones.", "threshold_shift_of_all_cells_V": {"mean": -1.208, "standard_error": 0.083, "cells": 128, "mean_from_the_stack_with_no_layer": -0.944}, "r2SCAN": {"vacuum_step_hafnia_less_silica_eV": 2.296, "slab_gap_eV": 2.203, "highest_filled_state_shares": {"Si": 0.0, "O": 0.95, "Hf": 0.05, "Ba": 0.0, "Po": 0.0}, "lowest_empty_state_shares": {"Si": 0.25, "O": 0.7, "Hf": 0.0, "Ba": 0.05, "Po": 0.0}, "threshold_shift_V": -3.804, "largest_force_left_eV_per_angstrom": 2.274, "dopants": {"Ba": {"effective_coordination_number": 4.79, "oxygen_bond_angstrom": 2.664, "share_of_its_oxygens_on_Si": 0.57, "share_of_its_oxygens_on_Hf": 0.39}, "Po": {"effective_coordination_number": 3.64, "oxygen_bond_angstrom": 2.065, "share_of_its_oxygens_on_Si": 0.62, "share_of_its_oxygens_on_Hf": 0.38}}, "Si_O_Si_bridges": 41, "oxygens_on_one_Si": 14, "O_O_bonds": 0}, "structure_from_the_learned_potentials": {"cell_angstrom": [10.5, 10.5, 30.0], "elements": "Si O O O O O O Si O Si O O Si O Si Si O O O O O O O Si O Si Si Si O Si O O Si O Si O O O Si Si O O O O O O Si Si O O O O O O Si Si O O O O O Si Si O O O O Si O Si O Si O Hf Hf O Hf Hf Hf O O Hf Hf O O Hf Hf O Hf O O O O O O O Hf O Hf Hf O O O Hf O O O O O O Hf O O Hf O O O Hf O O O Hf O O O Hf O Hf O O O O O O O Hf Hf O Hf Hf O O O O Ba O O O O Ba O O Ba Po O Ba O Ba Po O Ba O", "tags": "000101010101000101100110101010011100000101101001111000110010110010111110122221212221221211212122211112212211221111111222222112211121212112212111111111111111111111", "positions_angstrom": [[4.192, 7.309, 6.4], [10.113, 2.678, 7.076], [5.676, 0.878, 5.278], [2.044, 3.217, 13.464], [7.445, 2.252, 6.783], [4.411, 8.042, 12.892], [2.158, 2.069, 6.554], [5.739, 8.104, 12.065], [2.629, 6.923, 6.172], [0.931, 2.501, 12.522], [1.363, 6.406, 8.5], [2.559, 5.392, 10.856], [7.486, 5.762, 8.734], [6.693, 7.176, 8.621], [5.198, 10.013, 6.097], [9.052, 0.223, 9.793], [8.448, 8.192, 6.533], [7.472, 5.158, 10.237], [7.587, 4.163, 12.684], [10.499, 6.681, 6.133], [5.989, 3.708, 5.41], [3.829, 3.22, 10.113], [2.349, 8.034, 10.227], [3.377, 1.341, 7.35], [9.392, 8.466, 12.278], [1.363, 6.176, 6.872], [8.395, 9.72, 12.55], [5.959, 2.256, 6.16], [5.189, 4.59, 11.767], [1.162, 3.162, 7.236], [6.44, 9.789, 7.118], [4.171, 3.208, 15.051], [1.642, 6.616, 10.154], [0.112, 10.477, 9.769], [8.837, 1.728, 7.38], [5.156, 6.067, 6.04], [8.263, 9.516, 8.936], [6.666, 4.734, 7.78], [5.213, 7.354, 9.238], [9.191, 4.361, 13.179], [4.788, 8.552, 5.494], [5.434, 7.374, 15.739], [4.747, 5.833, 9.611], [4.737, 2.256, 7.26], [6.791, 9.273, 12.537], [1.644, 3.34, 8.791], [6.424, 5.077, 6.186], [3.034, 2.23, 14.449], [8.566, 0.005, 13.956], [2.492, 7.623, 15.883], [10.175, 3.476, 12.209], [8.926, 6.031, 8.051], [8.643, 1.626, 8.988], [3.774, 10.405, 6.766], [0.938, 7.98, 15.946], [6.748, 5.184, 11.701], [4.245, 7.67, 7.997], [7.83, 5.786, 5.685], [5.333, 8.361, 10.47], [1.404, 4.589, 6.549], [1.24, 7.257, 12.976], [10.323, 7.096, 12.298], [8.938, 6.659, 6.54], [8.978, 0.225, 6.768], [8.432, 0.282, 11.297], [2.813, 1.052, 8.847], [0.124, 6.608, 10.742], [2.461, 2.398, 9.802], [1.674, 2.021, 11.133], [4.044, 4.765, 10.584], [6.635, 6.716, 12.176], [8.029, 9.513, 7.326], [0.68, 9.2, 14.685], [9.473, 1.637, 24.296], [4.225, 9.471, 23.195], [0.726, 8.032, 24.719], [5.974, 1.636, 24.296], [9.478, 4.945, 16.423], [9.473, 6.887, 24.294], [4.222, 9.767, 21.112], [2.475, 8.354, 22.902], [7.723, 9.474, 23.198], [2.474, 6.884, 24.292], [4.21, 4.478, 21.158], [0.721, 5.591, 24.661], [0.724, 4.22, 23.193], [9.445, 6.037, 20.616], [7.719, 5.593, 24.668], [0.904, 3.18, 19.312], [0.789, 1.695, 20.802], [7.725, 2.786, 24.722], [9.365, 9.901, 19.143], [5.974, 3.106, 22.906], [7.634, 1.737, 20.802], [7.725, 8.035, 24.722], [4.223, 8.032, 24.72], [7.722, 4.223, 23.196], [5.812, 4.442, 19.191], [7.678, 8.503, 19.251], [5.928, 0.475, 20.574], [7.688, 9.717, 21.085], [2.474, 3.104, 22.901], [4.222, 2.783, 24.72], [2.5, 0.447, 20.574], [7.719, 0.344, 24.67], [9.462, 0.384, 22.711], [2.645, 4.511, 19.122], [7.784, 8.782, 17.114], [0.726, 2.782, 24.72], [2.47, 0.38, 22.71], [2.545, 5.821, 20.622], [6.122, 9.769, 19.028], [4.109, 6.932, 20.238], [4.203, 3.1, 19.609], [5.842, 1.983, 18.973], [0.632, 9.712, 21.09], [0.255, 4.235, 17.713], [0.724, 9.47, 23.194], [9.473, 8.358, 22.907], [5.969, 0.383, 22.71], [0.721, 0.341, 24.663], [4.224, 4.221, 23.193], [2.471, 5.629, 22.709], [9.489, 2.317, 19.156], [2.567, 1.961, 19.011], [5.974, 6.884, 24.295], [5.968, 5.632, 22.708], [5.926, 6.033, 20.442], [0.002, 6.657, 15.808], [0.93, 7.03, 20.428], [4.224, 0.341, 24.666], [7.7, 7.08, 20.908], [5.975, 8.357, 22.907], [7.984, 3.923, 17.408], [9.462, 5.633, 22.709], [7.575, 3.121, 19.25], [9.443, 0.761, 20.626], [9.474, 3.108, 22.907], [2.474, 1.634, 24.293], [0.478, 8.69, 19.239], [4.224, 5.59, 24.665], [9.398, 7.192, 18.973], [8.006, 4.531, 20.694], [0.588, 4.495, 20.911], [2.344, 9.559, 12.423], [1.942, 1.488, 15.453], [9.415, 3.857, 14.681], [9.386, 5.936, 12.942], [0.52, 8.894, 17.197], [1.405, 9.234, 8.241], [2.266, 9.603, 19.111], [0.452, 1.085, 13.182], [4.237, 8.486, 17.94], [7.331, 7.923, 15.412], [7.818, 6.003, 15.788], [5.713, 4.945, 16.731], [3.759, 1.133, 13.494], [6.138, 1.775, 13.578], [0.054, 0.552, 15.177], [6.331, 7.013, 18.745], [3.198, 6.073, 14.12], [4.207, 1.731, 20.992]]}, "structure_after_r2SCAN": {"cell_angstrom": [10.5, 10.5, 30.0], "elements": "Si O O O O O O Si O Si O O Si O Si Si O O O O O O O Si O Si Si Si O Si O O Si O Si O O O Si Si O O O O O O Si Si O O O O O O Si Si O O O O O Si Si O O O O Si O Si O Si O Hf Hf O Hf Hf Hf O O Hf Hf O O Hf Hf O Hf O O O O O O O Hf O Hf Hf O O O Hf O O O O O O Hf O O Hf O O O Hf O O O Hf O O O Hf O Hf O O O O O O O Hf Hf O Hf Hf O O O O Ba O O O O Ba O O Ba Po O Ba O Ba Po O Ba O", "tags": "000101010101000101100110101010011100000101101001111000110010110010111110122221212221221211212122211112212211221111111222222112211121212112212111111111111111111111", "positions_angstrom": [[4.192, 7.309, 6.4], [10.113, 2.678, 7.076], [5.676, 0.878, 5.278], [2.127, 3.039, 13.596], [7.445, 2.252, 6.783], [4.438, 7.767, 12.847], [2.158, 2.069, 6.554], [5.755, 8.033, 12.016], [2.629, 6.923, 6.172], [0.997, 2.376, 12.633], [1.363, 6.406, 8.5], [2.553, 5.412, 10.86], [7.486, 5.762, 8.734], [6.693, 7.176, 8.621], [5.198, 10.013, 6.097], [9.056, 0.23, 9.797], [8.448, 8.192, 6.533], [7.469, 5.102, 10.204], [7.604, 4.134, 12.64], [10.499, 6.681, 6.133], [5.989, 3.708, 5.41], [3.827, 3.252, 10.067], [2.326, 8.054, 10.248], [3.377, 1.341, 7.35], [9.309, 8.425, 12.248], [1.363, 6.176, 6.872], [8.327, 9.705, 12.547], [5.959, 2.256, 6.16], [5.169, 4.627, 11.753], [1.162, 3.162, 7.236], [6.44, 9.789, 7.118], [3.844, 3.288, 15.607], [1.626, 6.632, 10.163], [0.123, 10.531, 9.699], [8.837, 1.728, 7.38], [5.156, 6.067, 6.04], [8.263, 9.516, 8.936], [6.666, 4.734, 7.78], [5.213, 7.354, 9.238], [9.162, 4.317, 13.203], [4.788, 8.552, 5.494], [4.934, 7.902, 15.667], [4.732, 5.832, 9.575], [4.737, 2.256, 7.26], [6.742, 9.239, 12.474], [1.644, 3.34, 8.791], [6.424, 5.077, 6.186], [2.969, 2.154, 14.841], [8.536, -0.15, 14.02], [1.997, 7.276, 16.063], [10.242, 3.385, 12.407], [8.926, 6.031, 8.051], [8.643, 1.626, 8.988], [3.774, 10.405, 6.766], [0.584, 7.92, 15.842], [6.751, 5.124, 11.681], [4.245, 7.67, 7.997], [7.83, 5.786, 5.685], [5.305, 8.378, 10.446], [1.404, 4.589, 6.549], [1.186, 7.247, 12.915], [10.257, 7.096, 12.243], [8.938, 6.659, 6.54], [8.978, 0.225, 6.768], [8.486, 0.255, 11.305], [2.813, 1.052, 8.847], [0.091, 6.618, 10.689], [2.466, 2.406, 9.816], [1.741, 2.019, 11.18], [4.043, 4.782, 10.58], [6.708, 6.688, 12.08], [8.029, 9.513, 7.326], [0.769, 9.113, 14.583], [8.867, 1.97, 24.105], [3.619, 9.803, 23.004], [0.121, 8.364, 24.529], [5.368, 1.968, 24.106], [8.806, 5.219, 16.347], [8.867, 7.219, 24.104], [3.602, 10.113, 20.88], [1.869, 8.687, 22.712], [7.117, 9.806, 23.008], [1.869, 7.216, 24.101], [3.599, 4.798, 20.948], [0.115, 5.924, 24.471], [0.118, 4.553, 23.003], [8.875, 6.356, 20.372], [7.113, 5.926, 24.478], [0.236, 3.551, 19.286], [0.136, 2.06, 20.715], [7.119, 3.118, 24.531], [8.801, 10.285, 18.903], [5.369, 3.439, 22.716], [6.994, 2.094, 20.573], [7.12, 8.368, 24.532], [3.618, 8.365, 24.53], [7.117, 4.556, 23.006], [5.266, 4.763, 19.079], [7.09, 8.891, 19.092], [5.298, 0.817, 20.379], [7.104, 10.076, 20.873], [1.868, 3.436, 22.711], [3.616, 3.115, 24.53], [1.873, 0.813, 20.4], [7.113, 0.677, 24.48], [8.856, 0.717, 22.52], [2.027, 4.851, 18.914], [7.218, 9.368, 16.91], [0.121, 3.115, 24.529], [1.864, 0.712, 22.519], [1.973, 6.15, 20.445], [5.55, 10.154, 18.803], [3.548, 7.258, 20.058], [3.578, 3.434, 19.392], [5.212, 2.311, 18.694], [0.007, 10.039, 20.882], [-0.781, 5.017, 18.154], [0.119, 9.803, 23.003], [8.867, 8.691, 22.716], [5.364, 0.716, 22.52], [0.115, 0.674, 24.473], [3.618, 4.554, 23.003], [1.865, 5.962, 22.518], [8.892, 2.568, 18.94], [1.878, 2.332, 18.881], [5.368, 7.216, 24.105], [5.362, 5.965, 22.518], [5.359, 6.388, 20.302], [-0.607, 6.867, 15.618], [0.37, 7.353, 20.165], [3.619, 0.674, 24.476], [7.139, 7.41, 20.727], [5.369, 8.689, 22.716], [7.235, 3.971, 17.044], [8.856, 5.966, 22.519], [6.967, 3.418, 19.029], [8.817, 1.075, 20.445], [8.868, 3.44, 22.716], [1.868, 1.967, 24.103], [-0.093, 9.044, 19.078], [3.618, 5.923, 24.474], [8.785, 7.649, 18.784], [7.5, 4.859, 20.382], [0.06, 4.843, 20.844], [2.554, 9.569, 12.569], [1.724, 1.447, 15.731], [9.175, 3.98, 14.783], [9.418, 5.87, 12.885], [0.103, 9.16, 16.884], [1.423, 9.223, 8.265], [1.621, 10.021, 18.884], [0.544, 0.937, 13.209], [3.613, 8.848, 17.871], [6.879, 8.25, 15.338], [7.209, 6.362, 15.956], [4.941, 5.499, 16.787], [3.93, 0.99, 14.258], [6.147, 1.758, 15.566], [-0.009, 0.34, 15.216], [5.762, 7.384, 18.58], [2.904, 5.966, 14.061], [3.603, 2.077, 20.772]]}, "run_times": ["melt and quench of 2 cells with the learned potential PET-MAD, 64 runs (162 atoms): 1,970 to 12,846 s each on 4 vCPUs (AMD EPYC, Intel Xeon).", "r²SCAN relaxation, 128 runs (162 atoms): 371 to 2,532 s each on 16 vCPUs (AMD EPYC, Intel Xeon).", "HSE06 single point, 4 runs (162 atoms): 584 to 1,464 s each on 16 vCPUs (AMD EPYC, Intel Xeon)."]}